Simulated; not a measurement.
{"formula": "C12H14FeN4O6", "space_group": "P-1", "property": "refractive index and optical absorption", "method": {"name": "r²SCAN+rVV10 by independent particles, moved to HSE06's gap, without excitons, local fields, phonons or spin–orbit coupling", "program": "dft", "known_error": "We have no test on magnets, and in our tests on 54 other crystals with direct gaps over 1.2 eV, it missed the refractive index measured below the gap by 3% on average."}, "notes": ["The onsets share the error of HSE06's gap. In our tests on 44 magnetic insulators of 3d metals, HSE06 missed the measured gap, mostly an edge of absorption, by 0.7 eV on average, and was usually too wide.", "The remaining notes are on the crystal's structure and ground state.", "Without a U, the gap in r²SCAN+rVV10 of a compound with moments on an open d shell can be several times too narrow.", "r²SCAN+rVV10 can choose the wrong magnetic order, or give one to a crystal that really has none."], "caution": "Some of these results are doubtful; see the notes after them.", "values": {"refractive_index_at_long_wavelengths": 1.85, "electronic_permittivity": 3.48, "refractive_index_at_589_nm": 1.64, "refractive_index_at_589_nm_by_polarisation": {"at 10° from c": 1.35, "at 57° from a": 1.55, "at 33° from b": 2.01}, "birefringence_at_long_wavelengths": 0.655, "birefringence_at_589_nm": 0.658, "abbe_number": null, "onset_of_direct_absorption_at_1_per_μm_eV": 1.78, "onset_above_band_gap_eV": 0.0, "onset_of_direct_absorption_at_10_per_μm_eV": 1.94, "direct_absorption_at_589_nm_per_μm": 19, "efficiency_of_an_ideal_solar_cell_0.5_μm_thick_by_direct_absorption_percent": 22.5}, "structure": {"cell": {"a": 5.021, "b": 6.241, "c": 12.153, "alpha": 104.09, "beta": 90.56, "gamma": 111.97}, "sites": [["Fe", "1a", 0, 0, 0], ["C", "2i", 0.0054, 0.1097, 0.7817], ["C", "2i", 0.0448, 0.1092, 0.6689], ["C", "2i", 0.1496, 0.7533, 0.1469], ["C", "2i", 0.2233, 0.8424, 0.7682], ["C", "2i", 0.2596, 0.8418, 0.6544], ["C", "2i", 0.3942, 0.6873, 0.5838], ["O", "2i", 0.172, 0.7748, 0.0448], ["O", "2i", 0.2498, 0.634, 0.1896], ["O", "2i", 0.3947, 0.2955, 0.0685], ["N", "2i", 0.0979, 0.9758, 0.8317], ["N", "2i", 0.1709, 0.9768, 0.6049], ["H", "2i", 0.0343, 0.7854, 0.3713], ["H", "2i", 0.2272, 0.5273, 0.5274], ["H", "2i", 0.3006, 0.737, 0.8088], ["H", "2i", 0.3734, 0.4461, 0.1086], ["H", "2i", 0.4627, 0.2163, 0.4706], ["H", "2i", 0.4369, 0.6799, 0.9741], ["H", "2i", 0.487, 0.373, 0.3632]], "relaxed_in": "r²SCAN+rVV10", "starting_structure": "a measured one from the Crystallography Open Database"}, "ground_state": {"method": "r²SCAN+rVV10", "program": "dft", "energy_above_hull_meV_per_atom": 184, "magnetic_order": "antiferromagnetic"}, "notes_on_the_results": {"notes": ["Every transition is moved up by 1.09 eV, which makes the least direct gap 1.78 eV, as in HSE06. That is also its band gap.", "The transition across r²SCAN+rVV10's least direct gap is weak: its Kane energy 2|p|²/m is 0.12 eV, as a mean over polarisations. No transition at that point up to 3.0 eV higher has a mean Kane energy of 1 eV.", "Some polarisation reaches 1 per μm at 1.78 eV, and each has done so by 3.97 eV. But they don't all reach it at once until 4.45 eV.", "Up to 9 eV, the mean ε₂, smoothed by 0.1 eV, has 6 peaks, of which the lowest in energy and the most prominent are 3.1 at 2.0 eV, 3.8 at 5.2 eV, 2.8 at 6.0 eV and 2.0 at 7.8 eV.", "Light of 589 nm lies above the direct gap, so the index there is the real part of a complex one, which we haven't tested and which can change fast with the wavelength. The mean index doesn't rise from 656 nm to 486, where it is 2.34 and 1.49, so it has no Abbe number.", "The mean indices, the absorption, its onsets and the efficiency are from n and k averaged over the three principal polarisations, whose permittivities are the eigenvalues of the complex tensor. The electronic permittivity is the mean of those eigenvalues in the static limit, and so needn't be the mean index squared. At 589 nm the three polarisations have indices of 1.35, 1.55 and 2.01, and coefficients 4πk/λ of 57, 0.30 and 0.42 per μm. The onsets that are given for single polarisations are for linear ones, which needn't be these. Where the polarisations differ much, a real film or powder can be far from their mean, depending on its grains' size and orientation. Strong transitions at lower photon energies push at least one polarisation's ε₁ near or below zero there. Local fields and those transitions' lifetimes would move and weaken that resonance, so the values at this wavelength are only rough.", "Sunlight (AM1.5G) offers 20.3 mA/cm² above the band gap of 1.78 eV, of which a film 500 nm thick on a mirror, with no reflection at its front, absorbs 16.6. With only the radiative loss of a perfect absorber with that gap, a film's efficiency would be 22.5%. That is as uncertain as the absorption near the edge.", "At photon energies where a polarisation has a negative ε₁ and an ε₂ under 0.05, it reflects light and hardly absorbs it, so its k counts as zero in the absorption, the onsets and the efficiency.", "The shift exceeds the gap that it corrects, so the strength of the absorption near the edge is uncertain. Where that absorption is strong, the index is uncertain too, even at long wavelengths. In a magnet one shift for all transitions is crude, and those within an ion's own shell, which colour many such crystals, are missing.", "The remaining notes are on the crystal's structure and ground state.", "Its volume ends 8% smaller than in the measured structure from which it began. The calculation leaves out thermal and zero-point expansion."]}, "run_times": {"this_property": ["HSE06 single point with band energies (74 atoms, 16 k-points, bands at 4 k-points, spin-polarised): 89 s on 32 vCPUs (AMD EPYC).", "r²SCAN+rVV10 single point with independent-particle optics (74 atoms, 72 k-points, 315 bands, k·p interpolation between the k-points, spin-polarised): 4.6 min on 16 vCPUs (AMD EPYC).", "r²SCAN+rVV10 single point with independent-particle optics (74 atoms, 72 k-points, 1 k-point for the optics, 97 empty bands, spin-polarised): 4.5 min on 16 vCPUs (AMD EPYC).", "Together these used 3.2 vCPU-hours."]}}